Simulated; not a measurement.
{"formula": "Ba2PtGa3", "space_group": "Fmmm", "property": "optical response and colour of a metal", "method": {"name": "r²SCAN", "program": "dft", "known_error": "In our tests on 21 metals, its reflectance near 633 nm missed the measured one by 4 percentage points in the median, but by 19 to 28 in copper, TiN and AuAl₂, and in an earlier test by 38 in VN."}, "notes": ["The spectrum is that of independent particles, without local fields or spin–orbit coupling. The free electrons' damping isn't calculated, but taken as 0.1 eV. The transitions between bands are smeared by 0.1 eV, and their lifetimes, which would smooth peaks and dips, are left out.", "The lowest plasmon is taken as the first energy at which ε₁ rises through zero with an ε₂ under 2, or under 5 if that zero is sharp. The strongest peak of energy loss can lie far higher. Over 8 eV ε₁ often grazes zero, so the plasmon can be many eV wide, and another zero could have counted. Its energy hasn't been tested against measurement."], "values": {"unscreened_plasma_energy_of_free_electrons_eV": 3.58, "least_unscreened_plasma_energy_over_polarisations_eV": 1.61, "polarisation_of_plasmon_and_onset": "along a", "lowest_plasmon_eV": 10.11, "interband_onset_eV": null, "reflectance_percent": {"450 nm": 37, "550 nm": 60, "633 nm": 63, "650 nm": 63}, "permittivity_at_633_nm": {"ε1": -8.4, "ε2": 10}, "dip_in_reflectance": {"wavelength_nm": 410, "reflectance_percent": 30}, "interband_ε2": {"0.5 eV": 63, "0.75 eV": 29, "1 eV": 23, "1.25 eV": 23, "1.5 eV": 21, "2 eV": 9.5, "3 eV": 5.7, "5 eV": 5.2}, "plasmonic_quality_−ε1/ε2_at_633_nm": 0.81, "colour_CIELAB": {"L*": 82, "a*": -5, "b*": 21, "C*": 22}, "sunlight_absorbed_by_an_opaque_piece_percent": 43, "daylight_through_a_10_nm_film_percent": 42, "width_of_hyperbolic_range_eV": 0.0, "absorption_of_a_small_sphere_in_water_um2_per_um3": {"400 to 700 nm": 29, "700 to 1350 nm": 5.4}, "mean_interband_ε2_from_800_to_2500_nm": 29}, "structure": {"cell": {"a": 8.909, "b": 10.027, "c": 14.978}, "sites": [["Ba", "8f", 0.25, 0.25, 0.25], ["Ba", "8h", 0, 0.2313, 0], ["Pt", "8i", 0, 0, 0.163], ["Ga", "8i", 0, 0, 0.3308], ["Ga", "16n", 0.2459, 0, 0.4146]], "relaxed_in": "r²SCAN", "starting_structure": "a calculated one from the Alexandria database"}, "ground_state": {"method": "r²SCAN", "program": "dft", "energy_above_hull_meV_per_atom": 79, "magnetic_order": "none"}, "notes_on_the_results": {"notes": ["A reflectance is a flat surface's at normal incidence, and the colour is that of its mirror reflection in daylight. They and ε are means over polarisations. The film is free-standing, and the sunlight is AM1.5G. The sphere is far smaller than the wavelength, and a value for a range is a mean over photon energy. The dip is the lowest clear local minimum from 390 to 750 nm, and its place is only rough.", "The crystal is so anisotropic that the film is calculated from the whole tensor of ε, and not from its mean. The film's value is the daylight that passes through flat grains which are much wider than the wavelength, averaged over all their orientations, for unpolarised light that falls face on. A single crystal 10 nm thick would pass 38 to 47%, depending on its orientation. A film whose grains are far smaller than its thickness would pass 43%, by Bruggeman's effective medium. We haven't tested either model of the grains against a measured film, and grains of a size between them can give a value outside both.", "The free electrons' plasma energy is 3.58 eV (4.4 along a, 1.6 along b and 4.1 along c). The plasmon is given for light polarised along a, where the crystal conducts best. That polarisation's ε₁ first rises through zero at 2.79 eV, but with an ε₂ of 4.3 that is too damped to count as a plasmon. With such a loss a zero counts only if its width is under a fifth of its energy, and this one's width is 0.82 eV. The lowest zero that is sharp, or has little loss, is the plasmon at 10.11 eV.", "Up to 8 eV, the mean ε₂ of the transitions between bands has a local peak of 7.8 at 3.6 eV. For light polarised along a, the ε₂ of the transitions between bands is already over 1 at 0.3 eV, the lowest energy that is looked at, so no onset is given. A clear window, in which it stays under 1 just above the plasmon, is looked for only where the plasmon lies under 5 eV.", "At 633 nm, by axis, ε is −13 + 8.1i along a, 5.6 + 9.9i along b and −17 + 13i along c. Depending on the polarisation, it reflects 77% along a, 36% along b and 77% along c, a contrast of 41 points.", "Between 0.5 and 5 eV, a small sphere of it in water absorbs with its most prominent peak at 2.69 eV, where its cross-section for each volume is 50 μm² per μm³ and ε is −4.5 + 3.7i for the polarisation that absorbs most. By 5 eV that cross-section has risen further, to 83. The sphere's plasmon needs ε₁ near −3.5 and a small ε₂.", "From 3.35 eV to 6.32 eV, ε₁ is negative for one polarisation and positive for another, and that is the widest of several such stretches. But to count as hyperbolic it has to be larger in size than ε₂ in both, and no such range is 0.05 eV wide. Within that stretch it comes nearest at 5.19 eV, where ε is −1.5 + 4.2i along a, 2.1 + 5.2i along b and −1.6 + 4.2i along c."]}, "run_times": {"this_property": ["r²SCAN single point with independent-particle optics (12 atoms, 192 k-points, 48-point k-mesh for the optics, 200 bands, k·p interpolation between the k-points): 4.0 min on 4 vCPUs (Intel Xeon)."]}}